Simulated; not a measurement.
{"formula": "Na3Cr2P3S12", "space_group": "P2_1/c", "property": "effective masses", "method": {"name": "r²SCAN without spin–orbit coupling or phonons, as the bare bands' conductivity masses, averaged over each edge's carriers at 300 K", "program": "The DFT code and BoltzTraP2 26.3.1"}, "notes": ["A carrier's mass is the harmonic mean over directions.", "The distance to the next band is the least at one k-point, among the states within 0.1 eV of the edge.", "The moments are held in their order, which a real crystal may have lost at 300 K. Another order, even of nearly the same energy, can halve or double a heavy mass.", "Values are capped at 50 mₑ. A heavier mass is only rough, and the interpolation's noise can make it far too light.", "The remaining notes are on the crystal's structure and ground state.", "r²SCAN can choose the wrong magnetic order, or give one to a crystal that really has none."], "caution": "Some of these results are doubtful; see the notes after them.", "values": {"electron_mass_mₑ": 13, "electron_masses_by_direction_mₑ": {"at 28° from [101]": 6.7, "along b": 12, "at 11° from [10−1]": "over 50"}, "electron_density_of_states_mass_mₑ": 7.3, "effective_density_of_conduction_states_at_300_K_per_cm3": 4.9e+20, "distance_to_the_next_conduction_band_of_its_spin_eV": 0.0, "hole_mass_mₑ": 23, "hole_masses_by_direction_mₑ": {"at 11° from a": 12, "along b": 42, "at 11° from the normal to the ab plane": 43}, "hole_density_of_states_mass_mₑ": 9.3, "effective_density_of_valence_states_at_300_K_per_cm3": 7.1e+20, "distance_to_the_next_valence_band_of_its_spin_eV": 0.0}, "structure": {"cell": {"a": 9.797, "b": 11.287, "c": 19.361, "beta": 116.14}, "sites": [["Na", "4e", 0.2008, 0.0779, 0.1553], ["Na", "4e", 0.205, 0.0875, 0.4509], ["Na", "4e", 0.2955, 0.1174, 0.7969], ["Cr", "4e", 0.2866, 0.7317, 0.2111], ["Cr", "4e", 0.3, 0.7237, 0.4001], ["P", "4e", 0.0277, 0.6379, 0.2484], ["P", "4e", 0.2859, 0.7421, 0.5545], ["P", "4e", 0.4367, 0.1845, 0.6364], ["S", "4e", 0.1115, 0.564, 0.1782], ["S", "4e", 0.1224, 0.5575, 0.3544], ["S", "4e", 0.132, 0.6947, 0.7732], ["S", "4e", 0.1457, 0.6605, 0.5936], ["S", "4e", 0.16, 0.6704, 0.9538], ["S", "4e", 0.1995, 0.1436, 0.3004], ["S", "4e", 0.2122, 0.1943, 0.5907], ["S", "4e", 0.4094, 0.6449, 0.1414], ["S", "4e", 0.4156, 0.6293, 0.5255], ["S", "4e", 0.4563, 0.648, 0.3379], ["S", "4e", 0.4648, 0.6071, 0.7562], ["S", "4e", 0.4794, 0.6154, 0.9343]], "relaxed_in": "r²SCAN", "starting_structure": "a measured one from the Crystallography Open Database"}, "ground_state": {"method": "r²SCAN", "program": "dft", "energy_above_hull_meV_per_atom": 0, "magnetic_order": "antiferromagnetic"}, "notes_on_the_results": {"notes": ["Electrons: 6.70 mₑ at 28° from [101], 11.8 along b and 380 at 11° from [10−1], with a harmonic mean of 12.7. Their density-of-states mass, with all bands and valleys, is 7.28 mₑ. At the edge's own wavevector, the next band of its spin lies 0.04 eV higher. Among the states within 0.1 eV of the edge, that vertical distance falls to zero.", "The magnetic cell is twice as large as the crystal's primitive cell. That folds the bands, so the next band can be the same one, brought from another wavevector.", "The interpolation failed our checks on a uniform k-mesh of 16 points, so these masses are from one of 48, with any finer points near the band edges.", "The remaining notes are on the crystal's structure and ground state.", "Without a U, the gap in r²SCAN of a compound with moments on an open d shell can be several times too narrow."], "on_the_method": {"known_error": "We have no test on magnets or on bands as narrow as its electrons' and holes', whose masses depend strongly on the functional, and whose real carriers often hop as small polarons."}}, "run_times": {"this_property": ["r²SCAN single point with band energies, 28 runs (160 atoms, 12 k-points, spin-polarised): from 4.2 min (bands at 2 k-points) to 44 min (bands at 80 k-points) on 16 vCPUs (Intel Xeon), summing to 11 h.", "BoltzTraP2, band interpolation and Boltzmann transport, 2 runs (160 atoms, 96 bands): 6 s (82 irreducible k-points) and 12 s (411 irreducible k-points) on 4 vCPUs (Intel Xeon).", "Together these used 180 vCPU-hours."]}}